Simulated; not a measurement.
{"formula": "CaZrO3", "space_group": "Pnma", "property": "relaxed structure and ground state", "method": {"name": "r²SCAN+rVV10", "program": "dft", "in_general": "The crystal is relaxed with density functional theory in a plane-wave PAW code, using r²SCAN+rVV10, with spin. That is r²SCAN, a meta-GGA functional, with the nonlocal rVV10 term for dispersion forces. DFT starts from a learned potential's guess (PET-MAD or PET-OMat) where that lies near the starting structure, and from the starting structure too where the guess goes far. A few collinear magnetic orders are tried wherever a moment survives, and the relaxation keeps the starting symmetry unless such an order lowers it. All this is at 0 K, for perfectly ordered crystals, without zero-point energy, spin–orbit coupling or a Hubbard U."}, "structure": {"cell": {"a": 5.758, "b": 7.99, "c": 5.563}, "sites": [["Ca", "4c", 0.0523, 0.25, 0.4862], ["Zr", "4a", 0, 0, 0], ["O", "4c", 0.4579, 0.25, 0.6087], ["O", "8d", 0.1995, 0.5576, 0.6967]], "relaxed_in": "r²SCAN+rVV10", "starting_structure": "a measured one from the Crystallography Open Database", "before_relaxation": {"space_group": "Pnma", "cell": {"a": 5.759, "b": 8.007, "c": 5.583}, "sites": [["Ca", "4c", 0.0495, 0.25, 0.4878], ["Zr", "4a", 0, 0, 0], ["O", "4c", 0.4599, 0.25, 0.6044], ["O", "8d", 0.2, 0.5554, 0.6976]]}}, "values": {"volume_Å3_per_atom": 12.8, "density_g_per_cm3": 4.65, "formation_energy_eV_per_atom": -3.651, "cohesive_energy_eV_per_atom": 7.0, "band_gap_eV": 4.59, "least_direct_gap_eV": 4.59, "magnetic_order": "none"}, "measured": ["Measured at an unlisted temperature: a = 5.759 Å, b = 8.007 Å and c = 5.583 Å (Levin et al., Journal of Solid State Chemistry 175, 170, 2003; COD 1532747). The relaxed volume is 0.6% smaller. In the measured cell, the relaxed fractional coordinates put every atom within 0.03 Å of its measured place."], "notes_on_the_results": {"notes": ["Relaxed CaZrO₃: space group Pnma, 20 atoms in the primitive cell, 12.80 Å³ per atom, 4.65 g/cm³", "Neighbours: Ca has 8 O at 2.32 to 2.85 Å [1 more O at 3.35 Å]. Zr has 6 O (2 at 2.09 and 4 at 2.10 Å) [ZrO₆ octahedron]. O1 has 2 Zr at 2.10 Å (144° apart) and 2 Ca at 2.32 and 2.43 Å. O2 has 2 Zr at 2.09 and 2.10 Å (146° apart) and 3 Ca (1 at 2.35, 1 at 2.65 and 1 at 2.85 Å). The shortest Ca–Zr distance is 3.26 Å, Ca–Ca 3.90 Å and Zr–Zr 4.00 Å.", "Formation energy: −3.651 eV per atom, from fcc Ca (space group Fm-3m), ω-Zr (space group P6/mmm, lower in r²SCAN+rVV10 than its usual form) and O₂ molecules.", "Magnetism: no moments survive from a start with parallel spins.", "Band gap (r²SCAN+rVV10): 4.59 eV, direct, at Γ."]}, "run_times": {"this_calculation": ["r²SCAN+rVV10 single point, 2 runs (20 atoms): 8 s (36 k-points, spin-polarised) and 21 s (150 k-points) on 4 vCPUs (Intel Xeon).", "r²SCAN+rVV10 relaxation (20 atoms, 36 k-points, 5 steps): 19 s on 4 vCPUs (Intel Xeon Platinum 8259CL).", "r²SCAN+rVV10 single point with band energies, 2 runs (20 atoms, 36 k-points): 13 s (bands at 15 k-points) and 21 s (bands at 72 k-points) on 4 vCPUs (Intel Xeon).", "Together these used 5.5 vCPU-minutes."]}}